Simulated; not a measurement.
{"formula": "Mg3SnTe4", "space_group": "P2/c", "property": "Mössbauer parameters", "of": {"nucleus": "119Sn"}, "method": {"name": "r²SCAN+rVV10", "program": "dft", "known_error": "In our tests its isomer shifts missed 27 measured ones by 0.12 mm/s on average, and its splittings were typically a quarter off, and too large for tin(II)."}, "notes": ["The parameters are for atoms at rest. Velocities are for the γ ray of 23.87 keV. The splitting has the sign of eQVzz, for the excited level's tabulated quadrupole moment Q of −132 mb (Stone, IAEA, INDC(NDS)-0833, 2021).", "The isomer shift is against CaSnO₃ or SnO₂, from the density at the nucleus by a straight line that is fitted to the measured shifts of 27 sites. How well it ranks similar crystals hasn't been tested.", "Spin–orbit coupling is left out, which can move the gradients at and beside Sn and Te. In our tests it moved some heavy elements' by next to nothing, and Bi's in Bi₂Se₃ by over half.", "The remaining notes are on the crystal's structure and ground state.", "Without spin–orbit coupling, a narrow gap in r²SCAN+rVV10 of a compound of Sb, Te, Hg or Tl can be too wide as well as too narrow."], "values": {"sites": {"Sn": {"isomer_shift_mm_per_s": 3.7, "quadrupole_splitting_mm_per_s": -0.08, "Vzz_1e21_V_per_m2": 0.98, "asymmetry": 0.16, "Vzz_axis": "at 76° to its shortest bond (to Te)"}}}, "structure": {"cell": {"a": 7.409, "b": 8.557, "c": 7.401, "beta": 109.41}, "sites": [["Mg", "2e", 0, 0.1234, 0.25], ["Mg", "2e", 0, 0.6264, 0.25], ["Mg", "2f", 0.5, 0.8768, 0.25], ["Sn", "2f", 0.5, 0.3737, 0.25], ["Te", "4g", 0.2348, 0.3664, 0.501], ["Te", "4g", 0.2463, 0.1176, 0.9911]], "relaxed_in": "r²SCAN+rVV10", "starting_structure": "a calculated one from the Alexandria database"}, "ground_state": {"method": "r²SCAN+rVV10", "program": "dft", "energy_above_hull_meV_per_atom": 49, "magnetic_order": "none"}, "notes_on_the_results": {"notes": ["By Löwdin's projections, Sn's valence shell holds 1.91 s and 1.89 p electrons, of which the p orbital along the axis of Vzz holds 0.62 electrons, and the two across it 0.63 each on average. These counts move charge from anions to cations, so they compare only between sites with like neighbours, and to about 0.03 electron. In our tests an imbalance of under 0.2 electron followed the gradient poorly. In a few test crystals an s electron was worth about +3.6 mm/s of shift, and a p electron −0.4."]}, "run_times": {"this_property": ["r²SCAN+rVV10 single point with electric field gradients (16 atoms, 90 k-points): 14 s on 16 vCPUs (AMD EPYC).", "r²SCAN+rVV10 single point (16 atoms, 90 k-points): 19 s on 16 vCPUs (AMD EPYC).", "Together these used 8.8 vCPU-minutes."]}}